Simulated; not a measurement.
{"formula": "SrTeO4", "space_group": "Pbcn", "property": "Seebeck coefficient against doping and temperature", "of": {"carriers": "holes"}, "method": {"name": "Boltzmann equation at a constant relaxation time, on HSE06's bands with spin–orbit coupling, as our own script fitted them to its levels and r²SCAN's", "program": "The DFT code and BoltzTraP2 26.3.1", "known_error": "In our only tests with gaps over 1 eV in r²SCAN, on three oxides and TiCoSb, whose gaps reach 2.2 eV, it fell short of all 14 measured coefficients, typically by a third. Our checks add no k-points between the lines that a note describes, so a value can occasionally be off by several times what they show, above all where many bands cross near an edge, as in a supercell."}, "notes": ["Each mass is that of one parabolic band with as many holes and the same conductivity or Seebeck coefficient.", "While one sign of carrier conducts, the coefficient depends on how the relaxation time changes with energy, and not on its length. The second set of values has scattering in proportion to the density of states, which in doped crystals missed measurements by more, nearly always falling short, and sometimes had the wrong sign.", "Doping only moves the Fermi level in the static crystal's bands, which is crude at 10²¹ per cm³. Phonon drag and polarons are left out, and whether the crystal can be so doped or so heated isn't calculated.", "The remaining notes are on the crystal's structure and ground state.", "The gap in r²SCAN is typically 20 to 30% too narrow, by our tests."], "caution": "Some of these results are doubtful; see the notes after them.", "structure": {"cell": {"a": 5.6, "b": 13.15, "c": 5.03}, "sites": [["Sr", "4c", 0, 0.1664, 0.25], ["Te", "4c", 0, 0.4302, 0.25], ["O", "8d", 0.1874, 0.4577, 0.5724], ["O", "8d", 0.2143, 0.3333, 0.1314]], "relaxed_in": "r²SCAN", "starting_structure": "a measured one from the Crystallography Open Database"}, "values": {"net_doping_per_cm3": [1e+18, 1e+19, 1e+20, 1e+21], "seebeck_coefficient_microvolt_per_K": {"300 K": [719, 521, 325, 152], "600 K": [807, 608, 411, 217], "900 K": [840, 642, 443, 245]}, "seebeck_coefficient_with_scattering_by_density_of_states_microvolt_per_K": {"300 K": [657, 459, 263, 86], "600 K": [749, 551, 353, 164], "900 K": [798, 599, 401, 206]}, "seebeck_coefficient_by_axis_microvolt_per_K": {"a": {"300 K": [720, 521, 325, 149], "600 K": [804, 606, 408, 214], "900 K": [836, 638, 440, 241]}, "b": {"300 K": [660, 462, 266, 86], "600 K": [742, 544, 346, 153], "900 K": [806, 608, 410, 219]}, "c": {"300 K": [733, 535, 339, 167], "600 K": [821, 623, 425, 231], "900 K": [851, 652, 454, 256]}}, "conductivity_over_relaxation_time_1e18_per_ohm_m_s": {"300 K": [0.0085, 0.085, 0.84, 7.5], "600 K": [0.0063, 0.062, 0.62, 5.8], "900 K": [0.0047, 0.047, 0.47, 4.4]}, "conductivity_over_relaxation_time_by_axis_1e18_per_ohm_m_s": {"a": {"300 K": [0.017, 0.17, 1.7, 15], "600 K": [0.012, 0.12, 1.2, 11], "900 K": [0.0092, 0.092, 0.92, 8.7]}, "b": {"300 K": [0.0016, 0.016, 0.15, 0.99], "600 K": [0.00071, 0.007, 0.069, 0.54], "900 K": [0.00042, 0.0042, 0.041, 0.36]}, "c": {"300 K": [0.0067, 0.067, 0.67, 6.4], "600 K": [0.0056, 0.056, 0.56, 5.4], "900 K": [0.0045, 0.045, 0.45, 4.3]}}, "fermi_level_below_the_valence_band_top_eV": {"300 K": [-0.15, -0.09, -0.03, 0.05], "600 K": [-0.37, -0.25, -0.13, 0.0], "900 K": [-0.61, -0.43, -0.25, -0.07]}, "conductivity_mass_in_electron_masses": {"300 K": [3.3, 3.3, 3.4, 3.8], "600 K": [4.5, 4.5, 4.5, 4.9], "900 K": [6.0, 6.0, 6.0, 6.3]}, "seebeck_mass_in_electron_masses": {"300 K": [5.7, 5.8, 5.8, 6.2], "600 K": [5.7, 5.7, 5.7, 5.6], "900 K": [4.9, 4.9, 4.9, 4.7]}, "highest_power_factor_over_relaxation_time_1e10_W_per_m_K2_s": {"300 K": 17, "600 K": 27, "900 K": 27}, "doping_at_that_power_factor_per_cm3": {"300 K": 1e+21, "600 K": 1e+21, "900 K": 1e+21}, "seebeck_coefficient_at_that_power_factor_microvolt_per_K": {"300 K": 152, "600 K": 217, "900 K": 245}, "gap_of_these_bands_eV": 4.33}, "ground_state": {"method": "r²SCAN", "program": "dft", "energy_above_hull_meV_per_atom": 0, "magnetic_order": "none"}, "notes_on_the_results": {"notes": ["The bands are r²SCAN's, corrected by a fit to HSE06's own levels at 36 k-points. Near the edges the fit misses a point that is left out of it by about 4 meV, on average.", "The bands have a gap of 4.33 eV, against a gap of 3.19 eV in r²SCAN with spin–orbit coupling.", "The sums count the calculated bands' states within 1.2 eV of the band edges, with BoltzTraP2's limit on the Fermi function's argument (fd._FD_XMAX) set to 60. For the second set, our script finds the mean squared velocity at each energy in bins of 0.005 meV, on up to eight randomly shifted k-meshes.", "BoltzTraP2 interpolated the bands from 450 k-points that symmetry leaves distinct, and misses further points near the edges by about 2 meV. The crystal's lattice planes lie up to 13.2 Å apart, so each k-point near a band edge was put on a line of 16 across the zone, at right angles to those planes. As a check, the sums were repeated with lines of half as many, and with a Fourier series that is smoother from one line to the next, each time with other random shifts. That changes the given tables of Seebeck coefficients and conductivities by 5% or less, with a coefficient's size taken as at least 86 μV/K and at most 500.", "The values without an axis are for grains of all orientations side by side. It can conduct under 5% as well along b as it does at best, so the coefficient there is of little use.", "The highest power factor is sought among the dopings of 10¹⁷ to 10²¹ per cm³ that give the coefficient the carriers' own sign, and leave the Fermi level within 0.5 eV of the gap. At 300, 600 and 900 K it is still rising at one of those limits."]}, "run_times": {"this_property": ["r²SCAN+SOC single point with band energies, 10 runs (24 atoms, 24 k-points): from 26 s (bands at 6 k-points) to 2.7 min (bands at 70 k-points) on 16 vCPUs, summing to 15 min.", "Gaussian-process model of a hybrid's correction to the bands, 3 runs: 1 to 2 s each on 4 vCPUs (AMD EPYC), summing to 4 s.", "HSE06+SOC single point with band energies, 4 runs (24 atoms, 12 k-points, light settings): from 91 s (bands at 6 k-points) to 3.0 min (bands at 9 k-points) on 32 vCPUs, summing to 8.2 min.", "BoltzTraP2, band interpolation and Boltzmann transport, 3 runs (24 atoms, 19 bands): from 17 s (245 irreducible k-points) to 22 s (450 irreducible k-points) on 4 vCPUs (AMD EPYC), summing to 59 s.", "Together these used 8.5 vCPU-hours."]}}